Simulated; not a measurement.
{"formula": "Cs3Rb4KF8", "space_group": "R-3m", "property": "band gap", "method": {"name": "HSE06, without phonons or spin–orbit coupling, but for the values that name the coupling", "program": "dft"}, "notes": ["Whether the gap is direct is left open, since the calculated cell is nearly 4 copies of a smaller one, whose bands it folds together."], "values": {"band_gap_eV": 7.37, "gap_type": null, "least_direct_gap_eV": null, "band_gap_with_spin_orbit_eV": 7.34}, "structure": {"cell": {"a": 8.138, "c": 19.907}, "sites": [["Cs", "9d", 0.5, 0, 0.5], ["Rb", "3a", 0, 0, 0], ["Rb", "9e", 0.5, 0, 0], ["K", "3b", 0, 0, 0.5], ["F", "6c", 0, 0, 0.2561], ["F", "18h", 0.1599, 0.8401, 0.5854]], "relaxed_in": "r²SCAN", "starting_structure": "a calculated one from the Alexandria database"}, "ground_state": {"method": "r²SCAN", "program": "dft", "energy_above_hull_meV_per_atom": 17, "band_gap_eV": 6.17, "magnetic_order": "none"}, "notes_on_the_results": {"notes": ["The gap with spin–orbit coupling is HSE06's, less the 0.03 eV that the coupling takes from the gap in r²SCAN on this structure."], "on_the_method": {"known_error": "In our tests on 19 halides to which it gave over 6 eV, HSE06 was 2 eV narrower than the measured gap on average."}}, "run_times": {"this_property": ["HSE06 single point with band energies (16 atoms, 16 k-points, bands at 2 k-points): 26 s on 16 vCPUs (Intel Xeon).", "r²SCAN+SOC single point with band energies (16 atoms, 3×3×3 k-mesh, with a search for the band edges over many further k-points): 19 s on 16 vCPUs (AMD EPYC).", "Together these used 12 vCPU-minutes.", "Of these, the runs added for a study of the band edges with spin–orbit coupling (methods run: r²SCAN+SOC) used 5.1 vCPU-minutes.", "A calculation may also rest on runs that weren't added for it."]}}